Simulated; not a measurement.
{"formula": "Sc3S4", "space_group": "Cmmm", "property": "orbital make-up of the electronic states", "method": {"name": "r²SCAN, with Löwdin's projections of the states", "program": "our DFT code", "known_error": "In our tests on 61 crystals, our DFT code and VASP agreed within 0.05 eV on a centre and 1 point on a share nine times in ten, but another choice of orbitals often changes a share by 10 to 60% of itself, and typically moves a centre by 0.1 eV, or by 0.3 for an early metal's d and 0.7 for a metal's p."}, "notes": ["Our DFT code projects the states on free atoms' orbitals, made orthogonal by Löwdin's method, and our own script averages over energy, so counts and shares are approximate.", "A shell's centre is the mean energy of the middle 80% of its filled states, over all its element's atoms, and its marks are the means around their 10% and 90% points. Its count includes its share of the bonds, so a formally empty shell has one too.", "Energies are from the Fermi level, and states are counted down to −17 eV. A shell may have gaps between its marks, so its centre is a mean and needn't be a level. Weight in a distant band can pull a mark far out, and the centre too.", "Densities of states are of both spins, and are converged to about 5%, except beside narrow peaks and in dips. Those at the Fermi level are averaged over about 0.1 eV, so beside a steep edge they take in its tail.", "The rest of the states lies in shells that aren't named, such as most elements' outer s, or in no orbital, as between the atoms. Most metals' empty p shells aren't projected on, so their neighbours' counts and shares take in part of that weight.", "The d shell of Sc is wide enough to take in part of the neighbours' states, so its weight in the filled states and at the Fermi level can be too high."], "structure": {"cell": {"a": 7.402, "b": 10.25, "c": 3.679}, "sites": [["Sc", "2a", 0, 0, 0], ["Sc", "4f", 0.25, 0.25, 0.5], ["S", "4h", 0.2425, 0, 0.5], ["S", "4i", 0, 0.2527, 0]], "relaxed_in": "r²SCAN", "starting_structure": "a calculated one from the Alexandria database"}, "values": {"filled_shells": {"Sc 3d": {"electrons_per_atom": 1.7, "centre_eV": null, "lower_mark_eV": null, "upper_mark_eV": -0.6}, "S 3p": {"electrons_per_atom": 4.8, "centre_eV": -4.33, "lower_mark_eV": -5.8, "upper_mark_eV": -2.8}}, "states_at_the_fermi_level_per_eV_per_atom": 0.26, "mean_states_per_eV_per_atom_in_ranges_from_the_fermi_level": {"−1.5 to 0 eV": 0.095, "−0.3 to 0 eV": 0.22, "0 to 0.3 eV": 0.33, "0 to 1.5 eV": 0.64}, "shares_at_the_fermi_level_percent": {"Sc 3d": 85, "S 3p": 9, "the rest": 6}, "states_at_the_fermi_level_per_eV_per_atom_of_its_element": {"Sc 3d": 0.51, "S 3p": 0.039}}, "ground_state": {"method": "r²SCAN", "program": "our DFT code", "energy_above_hull_meV_per_atom": 6, "magnetic_order": "none"}, "notes_on_the_results": {"notes": ["Part of Sc 3d lies far down, among the s bands, which pull its lower mark down to −10.4 eV, and can pull its centre too, which comes out at −4.16 eV, so neither is given as a value.", "Within 1.5 eV of the Fermi level the density of states, per eV and atom and averaged over about 0.1 eV, is highest (1.42) at the upper end of that range. Unaveraged, it is under 0.002, as in a gap or a very light band, from about −1.90 to −1.15 eV.", "The remaining notes are on the crystal's structure and ground state.", "The crystal lies 6 meV per atom above another structure of this formula, one built by analogy with a form of Sc₃Se₂S₂, in space group C2/m."]}, "run_times": {"this_property": ["Our DFT code, r²SCAN single point with density of states (7 atoms, 360 k-points, 2,178-point k-mesh for the density of states): 16 s on 16 vCPUs (AMD EPYC)."]}}